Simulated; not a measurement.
{"formula": "BiSe2", "space_group": "C2/m", "property": "refractive index and optical absorption", "method": {"name": "r²SCAN with spin–orbit coupling, by independent particles, with the shift that would give HSE06's gap without the coupling, and without excitons, local fields or phonons", "program": "dft", "known_error": "In our tests it missed 15 measured gaps of compounds of Tl, Pb or Bi by 0.4 eV on average, mostly too low, and eight refractive indices were 4% too high."}, "notes": ["Each transition is smeared by 0.1 eV, which limits how well an onset is placed.", "Local fields would lower the index and the absorption most for light polarised perpendicular to its layers. In our tests on four layered semiconductors, that index less the one within the layers was 0.2 to 0.6 too high, so a large birefringence may be half the real one, and a small one many times too small or of the wrong sign.", "The remaining notes are on the crystal's structure and ground state.", "The ground state's two gaps alone don't show whether spin–orbit coupling has inverted the bands.", "Without spin–orbit coupling, the gap in r²SCAN+rVV10 of a compound of Pb, Bi or Po can be far wider than the real one, as it is in PbTe and Bi₂Te₃.", "With spin–orbit coupling a gap in r²SCAN+rVV10 is usually too narrow, unless the bands are inverted, so it needn't be nearer the real one than the gap without."], "caution": "The crystal's structure or ground state is in some doubt; see the notes after the results.", "structure": {"cell": {"a": 11.213, "b": 4.103, "c": 8.035, "beta": 107.4}, "sites": [["Bi", "4i", 0.1013, 0, 0.3275], ["Se", "4i", 0.351, 0, 0.3911], ["Se", "4i", 0.3903, 0, 0.9299]], "relaxed_in": "r²SCAN+rVV10", "starting_structure": "a calculated one from the Alexandria database"}, "values": {"refractive_index_at_long_wavelengths": 3.9, "electronic_permittivity": 15.2, "refractive_index_at_589_nm": 4.44, "refractive_index_at_589_nm_by_polarisation": {"at 14° from a": 4.07, "at 24° from b": 4.62, "at 37° from c": 4.63}, "birefringence_at_long_wavelengths": 0.721, "birefringence_at_589_nm": 0.555, "abbe_number": null, "onset_of_direct_absorption_at_1_per_μm_eV": 0.65, "onset_above_band_gap_eV": 0.13, "onset_of_direct_absorption_at_10_per_μm_eV": 1.69, "direct_absorption_at_589_nm_per_μm": 22, "efficiency_of_an_ideal_solar_cell_0.5_μm_thick_by_direct_absorption_percent": 14.8}, "ground_state": {"method": "r²SCAN+rVV10", "program": "dft", "energy_above_hull_meV_per_atom": 37, "magnetic_order": "none"}, "notes_on_the_results": {"notes": ["Every transition is moved up by 0.23 eV, which without the coupling would make the least direct gap 1.08 eV, as in HSE06. The coupling narrows r²SCAN's least direct gap by 0.57 eV, to 0.29 eV, which the shift makes 0.52 eV. It narrows r²SCAN's band gap by 0.51 eV, and the same change turns the 1.03 eV in HSE06 into 0.51 eV.", "Some polarisation reaches 1 per μm at 0.52 eV, and at 0.97 eV all of them do, a spread of 0.46 eV. The first polarisation lies along b and the last at 17° from a, 90° apart. In between, the strongest absorption falls back to 1.7 per μm, at 0.62 eV.", "Up to 8 eV, the mean ε₂, smoothed, has peaks of 5.5 at 1.1 eV and 18 at 3.0 eV.", "Light of 589 nm lies above the direct gap, so the index there is the real part of a complex one, which we haven't tested and which can change fast with the wavelength. The mean index doesn't rise from 656 nm to 486, where it is 4.20 and 4.05, so it has no Abbe number.", "Sunlight (AM1.5G) offers 66.3 mA/cm² above the band gap of 0.51 eV, of which a film 500 nm thick on a mirror, with no reflection at its front, absorbs 63.3. With only the radiative loss of a perfect absorber with that gap, a film's efficiency would be 14.8%.", "Without the coupling, by the same functional and shift, absorption would reach 1 per μm at 1.18 eV, which is 0.15 eV above its band gap of 1.03 eV; the spread between polarisations would be 0.38 eV; at 589 nm the absorption would be 8.8 per μm and the index 4.37; a film's efficiency would be 27.8%.", "The remaining notes are on the crystal's structure and ground state.", "The crystal's relaxation moved far from the starting structure.", "The crystal's relaxation began in space group P-1 with 6 atoms in the primitive cell, and ended within 0.03 Å of the higher symmetry of space group C2/m.", "Another structure of this formula, one from the Materials Project in space group C2/m too but with its atoms arranged differently, lies 22 meV per atom below the crystal."]}, "run_times": {"this_property": ["r²SCAN single point, 2 runs (6 atoms): 9 s (64 k-points) and 16 s (216 k-points) on 4 vCPUs (AMD EPYC).", "r²SCAN single point with band energies (6 atoms, 160 k-points, bands at 371 k-points): 13 s on 16 vCPUs (AMD EPYC).", "r²SCAN single point with band energies, 4 runs (6 atoms, 160 k-points): from 15 s (bands at 45 k-points) to 19 s (bands at 15 k-points) on 4 vCPUs (AMD EPYC), summing to 71 s.", "HSE06 single point with band energies (6 atoms, 105 k-points, bands at 11 k-points): 31 s on 16 vCPUs (AMD EPYC).", "r²SCAN+SOC single point with band energies (6 atoms, 100 k-points, with a search for the band edges over many further k-points): 16 s on 16 vCPUs (AMD EPYC).", "r²SCAN+SOC ground state and band symmetries (6 atoms, 144 k-points): 29 s on 16 vCPUs (AMD EPYC).", "r²SCAN+SOC single point with independent-particle optics (6 atoms, 168 k-points, 1,344-point k-mesh for the optics, 64 empty bands): 18 min on 16 vCPUs (AMD EPYC).", "r²SCAN single point with independent-particle optics (6 atoms, 168 k-points, 1,344-point k-mesh for the optics, 32 empty bands): 89 s on 16 vCPUs (AMD EPYC).", "r²SCAN single point with independent-particle optics (6 atoms, 192 k-points, 32 empty bands): 12 min on 4 vCPUs (AMD EPYC).", "Together these used 6.6 vCPU-hours."]}}